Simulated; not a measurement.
{"formula": "Ti2Fe2Co2InAl", "space_group": "P-4m2", "property": "plasma frequency and Fermi velocity", "method": {"name": "r²SCAN", "program": "The DFT code and BoltzTraP2 26.3.1", "known_error": "In our tests on 28 metals, its plasma frequencies missed the measured ones by 13% in the median and were mostly too high, most of all in the magnets Fe and FeSn, at 1.7 and 2.6 times the measured."}, "notes": ["BoltzTraP2 interpolated the bands from 324 irreducible k-points. The sums over the Fermi surface are at 300 K, without spin–orbit coupling. The plasma frequency is Drude's, unscreened. All electrons are taken to have one mean free path λ, which isn't calculated. Correlations that make electrons heavier are left out.", "These are the figures of the magnetic order that is given, and can change much with that order.", "The remaining notes are on the crystal's structure and ground state.", "r²SCAN puts the magnetic metals Cr, Fe and Co too low in energy beside many of their compounds, so one that has been made can seem unstable, most of all where that element is among its competing phases.", "r²SCAN can give a metal moments that are too large, or that the real one lacks, and can choose the wrong order."], "structure": {"cell": {"a": 4.275, "c": 5.888}, "sites": [["Ti", "1a", 0, 0, 0], ["Ti", "1c", 0.5, 0.5, 0.5], ["Fe", "2g", 0, 0.5, 0.2616], ["Co", "2g", 0, 0.5, 0.735], ["In", "1b", 0.5, 0.5, 0], ["Al", "1d", 0, 0, 0.5]], "relaxed_in": "r²SCAN", "starting_structure": "a calculated one from the Open Quantum Materials Database"}, "values": {"plasma_frequency_eV": 2.08, "rms_fermi_velocity_1e5_m_per_s": 2.65, "resistivity_times_mean_free_path_1e-16_ohm_m2": 34.6, "lowest_plasma_frequency_eV": 1.25, "highest_plasma_frequency_eV": 2.39, "resistivity_times_mean_free_path_along_best_axis_1e-16_ohm_m2": 26.8, "resistivity_times_mean_free_path_along_worst_axis_1e-16_ohm_m2": 83.1}, "ground_state": {"method": "r²SCAN", "program": "dft", "energy_above_hull_meV_per_atom": 140, "magnetic_order": "antiferromagnetic"}, "notes_on_the_results": {"notes": ["The plasma frequency is 2.39 eV in the ab plane and 1.25 along c, with a root mean square of 2.08. On their own k-mesh, these sums have 0.32 states per eV and atom at the Fermi level.", "The resistivity times λ is 26.8 × 10⁻¹⁶ Ω m² in the ab plane and 83.1 along c, with a harmonic mean of 34.6."]}, "run_times": {"this_property": ["r²SCAN single point with band energies, 3 runs (8 atoms, 864 k-points, spin-polarised): from 23 s (bands at 123 k-points) to 45 s (bands at 320 k-points) on 16 vCPUs (AMD EPYC), summing to 1.8 min.", "BoltzTraP2, band interpolation and Boltzmann transport, 2 runs (8 atoms, 10 bands): 5 s (123 irreducible k-points) and 6 s (324 irreducible k-points) on 4 vCPUs (AMD EPYC).", "Together these used 29 vCPU-minutes."]}}